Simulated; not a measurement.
{"formula": "NiPt5Sb", "space_group": "P4/mmm", "property": "orbital make-up of the electronic states", "method": {"name": "r²SCAN, with Löwdin's projections of the states", "program": "our DFT code", "known_error": "In our tests on 61 crystals, our DFT code and VASP agreed within 0.05 eV on a centre and 1 point on a share nine times in ten, but another choice of orbitals often changes a share by 10 to 60% of itself, and typically moves a centre by 0.1 eV, or by 0.3 for an early metal's d and 0.7 for a metal's p."}, "notes": ["Our DFT code projects the states on free atoms' orbitals, made orthogonal by Löwdin's method, and our own script averages over energy, so counts and shares are approximate.", "A shell's centre is the mean energy of the middle 80% of its filled states, over all its element's atoms, and its marks are the means around their 10% and 90% points. Its count includes its share of the bonds, so a formally empty shell has one too.", "Energies are from the Fermi level, and states are counted down to −12 eV, or −17 for Sb 5s and Sb 5p. A shell may have gaps between its marks, so its centre is a mean and needn't be a level. Weight in a distant band can pull a mark far out, and the centre too.", "Densities of states are of both spins, and are converged to about 5%, except beside narrow peaks and in dips. Those at the Fermi level are averaged over about 0.1 eV, so beside a steep edge they take in its tail.", "The rest of the states lies in shells that aren't named, such as most elements' outer s, or in no orbital, as between the atoms. Most metals' empty p shells aren't projected on, so their neighbours' counts and shares take in part of that weight.", "These states are calculated without spin–orbit coupling, which would split Pt 5d and Sb 5p.", "The remaining notes are on the crystal's structure and ground state.", "r²SCAN can give a metal moments that are too large, or that the real one lacks, and can choose the wrong order."], "structure": {"cell": {"a": 3.876, "c": 7.691}, "sites": [["Ni", "1a", 0, 0, 0], ["Pt", "1c", 0.5, 0.5, 0], ["Pt", "4i", 0, 0.5, 0.2551], ["Sb", "1d", 0.5, 0.5, 0.5]], "relaxed_in": "r²SCAN", "starting_structure": "a calculated one from the Alexandria database"}, "values": {"filled_shells": {"Ni 3d": {"electrons_per_atom": 8.6, "centre_eV": -2.39, "lower_mark_eV": -4.5, "upper_mark_eV": -0.7}, "Pt 5d": {"electrons_per_atom": 9.0, "centre_eV": -3.31, "lower_mark_eV": -5.8, "upper_mark_eV": -0.9}, "Sb 5s": {"electrons_per_atom": 1.6, "centre_eV": -10.45, "lower_mark_eV": -11.9, "upper_mark_eV": -3.7}, "Sb 5p": {"electrons_per_atom": 3.2, "centre_eV": -4.73, "lower_mark_eV": -7.3, "upper_mark_eV": -1.3}}, "states_at_the_fermi_level_per_eV_per_atom": 0.6, "mean_states_per_eV_per_atom_in_ranges_from_the_fermi_level": {"−1.5 to 0 eV": 1.14, "−0.3 to 0 eV": 0.68, "0 to 0.3 eV": 0.53, "0 to 1.5 eV": 0.45}, "shares_at_the_fermi_level_percent": {"Pt 5d": 60, "Ni 3d": 22, "Sb 5p": 6, "Sb 5s": 1, "the rest": 11}, "states_at_the_fermi_level_per_eV_per_atom_of_its_element": {"Ni 3d": 0.94, "Pt 5d": 0.5, "Sb 5s": 0.049, "Sb 5p": 0.26}}, "ground_state": {"method": "r²SCAN", "program": "our DFT code", "energy_above_hull_meV_per_atom": 27, "magnetic_order": "antiferromagnetic"}, "notes_on_the_results": {"notes": ["Within 1.5 eV of the Fermi level the density of states, per eV and atom and averaged over about 0.1 eV, is highest (1.50) at the lower end of that range. Within 1.5 eV of the Fermi level it is lowest (0.31) at +1.10 eV."]}, "run_times": {"this_property": ["Our DFT code, r²SCAN single point with density of states (14 atoms, 225 k-points, 1,377-point k-mesh for the density of states, spin-polarised): 72 s on 16 vCPUs (AMD EPYC)."]}}